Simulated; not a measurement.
{"formula": "K3Sc2VSe6", "space_group": "C2/m", "property": "magnetic ordering temperature, exchange couplings and magnons", "method": {"name": "r²SCAN+rVV10 fit to collinear orders' energies, with a classical Monte Carlo", "program": "The DFT code and UppASD 6.0.2", "known_error": "On insulators in our tests, it came within a quarter of the measured ordering temperature for 8 of 17, and was mostly too high."}, "notes": ["These values belong to the calculated collinear order, which may well not be the real one, and another order would have others.", "The couplings are from the energies of collinear orders, with the relaxed crystal held. 10 runs were made, in cells of up to 24 atoms. The k-meshes have 30 to 45 points. The order's distortion, which is averaged out of the structure, is left out of these runs too. It lowers the calculated order, so the model can understate that order's stability and its ordering temperature.", "The Curie–Weiss temperature is much rougher than an ordering temperature, and can have the wrong sign where couplings compete.", "With the same couplings, quantum spins S would have mean-field and Curie–Weiss temperatures (S + 1)/S times as large as these classical ones.", "The remaining notes are on the crystal's structure and ground state.", "Without a U, the gap in r²SCAN+rVV10 of a compound with moments on an open d shell can be several times too narrow.", "r²SCAN+rVV10 can choose the wrong magnetic order, or give one to a crystal that really has none."], "caution": "Some of these results are doubtful; see the notes after them.", "structure": {"cell": {"a": 6.796, "b": 11.747, "c": 7.834, "beta": 106.77}, "sites": [["K", "2a", 0, 0, 0], ["K", "4g", 0, 0.3303, 0], ["Sc", "4h", 0, 0.1659, 0.5], ["V", "2d", 0, 0.5, 0.5], ["Se", "4i", 0.242, 0, 0.6954], ["Se", "8j", 0.2262, 0.3384, 0.6938]], "relaxed_in": "r²SCAN+rVV10", "starting_structure": "a calculated one from the Alexandria database"}, "values": {"neel_temperature_K": null}, "ground_state": {"method": "r²SCAN+rVV10", "program": "dft", "energy_above_hull_meV_per_atom": 17, "magnetic_order": "antiferromagnetic"}, "notes_on_the_results": {"notes": ["The fit is too poor for any of the figures below to be given as a value. Such a misfit comes from couplings of more than two spins, from orbitals that are filled differently in different orders, or from longer couplings than could be fitted.", "They are fitted to E = −Σ J e·e over pairs of unit vectors, so a positive J favours parallel spins. There are 4 couplings, out to 8.8 Å, which take in those of longer bonds. Of the couplings, 2 are too small to tell from none, and taken as none. The fit misses the energies by 1.5 meV per spin, where those energies span 11 meV per spin. The spins are V 2.0 μB, by the orders' net moments.", "The chief couplings in meV, each with the first atom's number of such neighbours and how their spins lie: V–V −2.51 (2 at 6.79 Å, opposed), +2.29 (4 at 6.79 Å, half opposed).", "All of one atom's couplings add up to: V +5.02 meV. In such a sum each counts as positive where it favours this order. In the model, parallel spins lie 0.43 meV per spin above this order, with the structure held.", "Cooled in UppASD, the model ends in a spiral or canted state, 1.0 meV per spin below this order. That gain is 29.3% of the cooled state's energy. In that state the V–V pairs at 6.79 Å that are opposed in this order have a mean cosine of 0.00, and the V–V pairs at 6.79 Å that are parallel in this order have a mean cosine of +0.42. The gain is under twice what the fit misses its own energies by, so it doesn't show which state is really lower.", "In a classical Monte Carlo (UppASD) the cooled state orders at 8.0 K, against 27 K in mean field. That state isn't the collinear order that was calculated. In one direction its order has next to no stiffness, since its layers or chains are hardly coupled or since couplings cancel, and a lone layer or chain of such spins never quite orders. So the Monte Carlo's figure is only an estimate: the temperature at which the order spreads across the finite sample that was simulated, or across one of its layers. Whether and where the real crystal orders would depend on its anisotropy and on quantum fluctuations, which are left out. The Curie–Weiss temperature is +16 K for these classical spins.", "The remaining notes are on the crystal's structure and ground state.", "In its magnetic order, a distortion strains the crystal by up to 0.2%, which is averaged out in the structure that is given."]}, "run_times": {"this_property": ["r²SCAN+rVV10 single point, 10 runs (24 atoms, spin-polarised): from 28 s (40 k-points) to 2.9 min (45 k-points) on 16 vCPUs (Intel Xeon), summing to 12 min.", "UppASD, classical Heisenberg Monte Carlo temperature scan with the model's ground state (2 spins and 6 couplings per cell, supercells of some thousands of spins): 53 s on 16 vCPUs (AMD EPYC).", "Together these used 3.4 vCPU-hours."]}}